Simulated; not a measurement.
{"formula": "Ba4BiSbO", "space_group": "I4mm", "property": "Seebeck coefficient against doping and temperature", "of": {"carriers": "electrons"}, "method": {"name": "Boltzmann equation at a constant relaxation time, on r²SCAN's bands with spin–orbit coupling and without rVV10", "program": "The DFT code and BoltzTraP2 26.3.1", "known_error": "In our tests on 18 doped crystals with gaps under 1 eV in r²SCAN, it missed 76 measured coefficients by 24 μV/K in the median, and nine in ten by under 100. Our checks add no k-points between the lines that a note describes, so a value can occasionally be off by several times what they show, above all where many bands cross near an edge, as in a supercell."}, "notes": ["Each mass is that of one parabolic band with as many electrons and the same conductivity or Seebeck coefficient. Those are of the electrons alone, and count the undoped crystal's own among them.", "The values without an axis are for grains of all orientations side by side.", "While one sign of carrier conducts, the coefficient depends on how the relaxation time changes with energy, and not on its length. The second set of values has scattering in proportion to the density of states, which in doped crystals missed measurements by more, nearly always falling short, and sometimes had the wrong sign.", "Doping only moves the Fermi level in the static crystal's bands, which is crude at 10²¹ per cm³. Phonon drag and polarons are left out, and whether the crystal can be so doped or so heated isn't calculated.", "The remaining notes are on the crystal's structure and ground state.", "The ground state's two gaps alone don't show whether spin–orbit coupling has inverted the bands.", "Without spin–orbit coupling, the gap in r²SCAN+rVV10 of a compound of Pb, Bi or Po can be far wider than the real one, as it is in PbTe and Bi₂Te₃.", "With spin–orbit coupling a gap in r²SCAN+rVV10 is usually too narrow, unless the bands are inverted, so it needn't be nearer the real one than the gap without."], "caution": "Some of these results are doubtful; see the notes after them.", "structure": {"cell": {"a": 5.237, "c": 18.701}, "sites": [["Ba", "2a", 0, 0, 0], ["Ba", "2a", 0, 0, 0.3462], ["Ba", "4b", 0, 0.5, 0.1625], ["Bi", "2a", 0, 0, 0.8028], ["Sb", "2a", 0, 0, 0.5291], ["O", "2a", 0, 0, 0.1426]], "relaxed_in": "r²SCAN+rVV10", "starting_structure": "a calculated one, made by putting other elements into a structure from the Materials Project or the Crystallography Open Database and relaxing it with the learned potential PET-OMat"}, "values": {"net_doping_per_cm3": [1e+18, 1e+19, 1e+20, 1e+21], "seebeck_coefficient_microvolt_per_K": {"300 K": [-328, -150, -45, -38], "600 K": [-422, -239, -99, -72], "900 K": [-208, -305, -160, -100]}, "seebeck_coefficient_with_scattering_by_density_of_states_microvolt_per_K": {"300 K": [-273, -99, -4, -14], "600 K": [-356, -171, -22, 6], "900 K": [-214, -219, -55, 21]}, "seebeck_coefficient_by_axis_microvolt_per_K": {"a": {"300 K": [-327, -149, -45, -35], "600 K": [-420, -238, -100, -67], "900 K": [-194, -305, -161, -95]}, "c": {"300 K": [-337, -158, -46, -71], "600 K": [-433, -244, -90, -118], "900 K": [-369, -312, -157, null]}}, "conductivity_over_relaxation_time_1e18_per_ohm_m_s": {"300 K": [0.11, 1.1, 7.3, 32], "600 K": [0.095, 0.9, 6.5, 31], "900 K": [0.16, 0.72, 5.6, 30]}, "conductivity_over_relaxation_time_by_axis_1e18_per_ohm_m_s": {"a": {"300 K": [0.16, 1.4, 9.7, 45], "600 K": [0.13, 1.2, 8.8, 43], "900 K": [0.22, 0.97, 7.5, 40]}, "c": {"300 K": [0.031, 0.3, 2.4, 7.3], "600 K": [0.027, 0.26, 2.0, 8.4], "900 K": [0.039, 0.21, 1.6, null]}}, "undoped_seebeck_coefficient_microvolt_per_K": {"300 K": -6, "600 K": -24, "900 K": -37}, "undoped_seebeck_coefficient_with_scattering_by_density_of_states_microvolt_per_K": {"300 K": -162, "600 K": -126, "900 K": -100}, "undoped_seebeck_coefficient_by_axis_microvolt_per_K": {"a": {"300 K": 23, "600 K": -2, "900 K": -18}, "c": {"300 K": -405, "600 K": -334, "900 K": -292}}, "undoped_conductivity_over_relaxation_time_1e18_per_ohm_m_s": {"300 K": 2.6e-05, "600 K": 0.014, "900 K": 0.14}, "undoped_conductivity_over_relaxation_time_by_axis_1e18_per_ohm_m_s": {"a": {"300 K": 3.6e-05, "600 K": 0.019, "900 K": 0.2}, "c": {"300 K": 5.2e-06, "600 K": 0.0028, "900 K": 0.029}}, "undoped_carriers_of_each_sign_per_cm3": {"300 K": 110000000000000.0, "600 K": 7.7e+16, "900 K": 1e+18}, "fermi_level_above_the_conduction_band_bottom_eV": {"300 K": [-0.03, 0.05, 0.22, 0.49], "600 K": [-0.13, 0.0, 0.19, 0.48], "900 K": [-0.22, -0.08, 0.14, 0.45]}, "conductivity_mass_in_electron_masses": {"300 K": [0.25, 0.27, 0.39, 0.88], "600 K": [0.3, 0.31, 0.43, 0.9], "900 K": [0.39, 0.4, 0.51, 0.95]}, "seebeck_mass_in_electron_masses": {"300 K": [0.27, 0.28, 0.33, 1.3], "600 K": [0.3, 0.31, 0.38, 1.2], "900 K": [0.37, 0.38, 0.48, 1.2]}, "highest_power_factor_over_relaxation_time_1e10_W_per_m_K2_s": {"300 K": 4.8, "600 K": 16, "900 K": 29}, "doping_at_that_power_factor_per_cm3": {"300 K": 8e+20, "600 K": 1e+21, "900 K": 1e+21}, "seebeck_coefficient_at_that_power_factor_microvolt_per_K": {"300 K": -43, "600 K": -72, "900 K": -100}, "with_a_coefficient_of_at_least_100_microvolt_per_K": {"highest_power_factor_over_relaxation_time_1e10_W_per_m_K2_s": {"300 K": 2.4, "600 K": 6.5}, "doping_at_that_power_factor_per_cm3": {"300 K": 1e+19, "600 K": 5e+19}, "seebeck_coefficient_at_that_power_factor_microvolt_per_K": {"300 K": -135, "600 K": -130}}, "gap_of_these_bands_eV": 0.55}, "ground_state": {"method": "r²SCAN+rVV10", "program": "dft", "energy_above_hull_meV_per_atom": 0, "magnetic_order": "none"}, "notes_on_the_results": {"notes": ["The undoped crystal's own electrons and holes change the coefficient by 10 μV/K or more up to 10¹⁸ per cm³ at 900 K, and the second set's often at heavier doping and lower temperature too. Those values hang on the gap, and on giving electrons and holes the same relaxation time. r²SCAN usually makes a gap too narrow. HSE06 gives these bands a gap of 0.70 eV.", "The bands have a gap of 0.55 eV, against a gap of 0.92 eV without spin–orbit coupling.", "Within 0.3 eV of their bottom, the conduction bands have minima at the zone-boundary point k = (0, 0, 1) (one valley). Here k is in the reciprocal axes of the conventional cell. Valleys with a barrier of under 15 meV between them count as one. Where two bands cross, the interpolation can make the crossing look like a valley.", "The sums count the calculated bands' states within 1.2 eV of the band edges, with BoltzTraP2's limit on the Fermi function's argument (fd._FD_XMAX) set to 60. For the second set, our script finds the mean squared velocity at each energy in bins of 0.005 meV, on up to eight randomly shifted k-meshes.", "BoltzTraP2 interpolated the bands from 176 k-points that symmetry leaves distinct, and misses further points near the edges by about 1 meV. The crystal's lattice planes lie up to 9.4 Å apart, so each k-point near a band edge was put on a line of 12 across the zone, at right angles to those planes. As a check, the sums were repeated with lines of half as many, and with a Fourier series that is smoother from one line to the next, each time with other random shifts. That changes the given tables of Seebeck coefficients and conductivities by 5% or less, with a coefficient's size taken as at least 86 μV/K and at most 500. Any that it changes by over 5%, or doesn't give, is null, as is an axis's coefficient wherever its conductivity is. So is any mass or power factor that rests on one, or itself changes by over 10%, or whose best doping isn't settled.", "The undoped values hang on the gap, and the coefficient above all on the assumption that electrons and holes have the same relaxation time. At 300 and 600 K they hold only for a perfect crystal, since a real one's defects can outnumber so few carriers.", "The highest power factor is sought among the dopings of 10¹⁷ to 10²¹ per cm³ that give the coefficient the carriers' own sign, and leave the Fermi level within 0.5 eV of the gap. At 600 and 900 K it is still rising at one of those limits. At 300 and 600 K its coefficient is under 100 μV/K in size, so the carriers' own conduction of heat would leave a poor thermoelectric."]}, "run_times": {"this_property": ["r²SCAN single point, 2 runs (7 atoms): 7 s (36 k-points) and 25 s (147 k-points) on 4 vCPUs.", "r²SCAN single point with band energies, 2 runs (7 atoms, 36 k-points): 15 s (bands at 10 k-points) and 20 s (bands at 50 k-points) on 4 vCPUs.", "r²SCAN+SOC single point with band energies, 3 runs (7 atoms, 36 k-points): from 11 s (bands at 20 k-points) to 17 s (bands at 47 k-points) on 16 vCPUs (AMD EPYC), summing to 42 s.", "r²SCAN+SOC single point with band energies (7 atoms, 36 k-points, bands at 11 k-points): 25 s on 4 vCPUs (AMD EPYC).", "r²SCAN+SOC single point with band energies (7 atoms, 36 k-points, bands at 100 k-points): 4.5 min on 4 vCPUs (Intel Xeon).", "BoltzTraP2, band interpolation and Boltzmann transport, 3 runs (7 atoms, 20 bands): from 19 s to 34 s (both of those: 176 irreducible k-points) on 4 vCPUs (AMD EPYC), summing to 84 s.", "BoltzTraP2, band interpolation and search for valleys (7 atoms, 20 bands, 82 irreducible k-points): 7 s on 4 vCPUs (AMD EPYC).", "Together these used 41 vCPU-minutes."]}}